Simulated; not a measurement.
{"material": "amorphous Ge₂₄Te₅₇Se₁₉", "family": "selector and phase-change alloys", "design": {"base": "Te", "second": "Ge", "second_percent": 24, "third": "Se", "third_percent": 19, "fourth": null, "fourth_percent": 0}, "nominal_atomic_percent": {"Ge": 24.0, "Se": 19.0, "Te": 57.0}, "method": "One cell of this glass, which learned potentials quenched from the melt and DFT then relaxed. One cell's values scatter about the glass's. The melts were cooled under a load, which was chosen to bring six trial glasses near their measured densities. So fast a quench leaves more disorder than a real glass has, and the composition may really crystallise or unmix. VASP then calculated the cells in r²SCAN+rVV10 at one k-point, without spin. A cell counts as relaxed if no force is over 0.15 eV/Å. A learned potential proposes how the ions follow a strain or a field, and directions in which it slides are pinned. That can leave one cell's modulus a fifth too high. The moduli are Voigt's averages, an upper bound. Neighbours are counted within 0.4 Å of the sum of their covalent radii but not across four-membered rings, and their means are over the atoms. The mean bond length averages each kind of bond's median. The formation energy is from the elements' crystals and molecules, whose runs had their own cutoff and k-meshes, with no correction. The electrons' responses are plain r²SCAN's. The spectrum is of independent electrons on a finer mesh, with the empty bands raised by HSE06's shift. Tauc's line is fitted where α is 100,000 to 400,000 per cm. The index is at 1550 nm, from that spectrum alone. The index leaves out the defects' absorption, below the Tauc gap or under 0.25 eV in r²SCAN. A nearly gapless cell's index can be a fifth from the others'.", "check_against_measurements": {"summary": "Against measurements on chalcogenide films and glasses, this method's mean error, and its root-mean-square error in a change, were: density 3% low and 4% (32 cases, and 1 with no value); Young's modulus 14% low and 20% (32 cases); index 7% high and 11% (18 cases); dielectric constant κ 4% high and 24% (8 cases, and 2 with no value); Tauc gap 22% low and 29% (27 cases). Over amorphous materials of all sorts, they were 1% high and 2% for 50 bond lengths, and 1% high and 13% for 53 coordination numbers. Between like materials the Tauc gap did no better than predicting no change. There were too few cases to judge dielectric constant κ. No formation energy or thermal conductivity was compared.", "properties": {"density": {"bar": "met", "least_change_taken_as_resolved": "10%"}, "Young's modulus": {"bar": "missed, with an error in a change of 20%, against a bar of 13% and 44% for predicting no change", "least_change_taken_as_resolved": "22%"}, "refractive index": {"bar": "missed, with an error in a change of 11%, against a bar of 3.5% and 22% for predicting no change", "least_change_taken_as_resolved": "13%"}, "mean bond length": {"bar": "missed, with an error in a change of 2.7% among films, against a bar of 2% and 22% for predicting no change", "least_change_taken_as_resolved": "4%"}, "mean coordination number": {"bar": "missed, with an error in a change of 13% (15% among films), against a bar of 10% and 69% for predicting no change", "least_change_taken_as_resolved": "17%"}}, "failed": {"Tauc gap, between like materials": "an error in a change of 29%, against a bar of 9% and 24% for predicting no change"}}, "atoms_in_the_cell": {"Ge": 24, "Se": 19, "Te": 57}, "density_g_per_cm3": 5.144, "youngs_modulus_gpa": 21.384, "mean_coordination": 2.56, "mean_bond_length_angstrom": 2.603, "formation_energy_ev_per_atom": -0.009, "bulk_modulus_gpa": 15.888, "shear_modulus_gpa": 8.382, "failures": [], "structure_from_the_learned_potential": {"cubic_cell_side_angstrom": 14.99, "positions_angstrom": {"Ge": [[6.036, 6.03, 7.581], [4.061, 1.356, 1.093], [12.483, 1.14, 2.049], [2.097, 10.956, 4.173], [8.759, 8.251, 7.348], [13.002, 4.827, 1.798], [9.508, 0.696, 4.53], [5.146, 12.485, 5.06], [1.074, 0.471, 1.793], [13.579, 0.601, 8.917], [8.34, 12.259, 6.684], [11.375, 2.087, 11.332], [9.159, 0.756, 0.865], [12.975, 4.989, 13.15], [1.086, 6.511, 11.946], [14.672, 11.97, 10.749], [7.897, 14.622, 6.164], [14.139, 13.283, 14.58], [11.491, 10.766, 12.818], [10.313, 1.577, 7.88], [12.666, 7.374, 13.789], [8.345, 11.318, 14.897], [7.946, 8.386, 0.984], [12.66, 8.263, 5.62]], "Se": [[12.305, 11.851, 10.831], [14.543, 1.726, 3.121], [5.781, 14.802, 5.069], [14.361, 4.168, 14.919], [9.672, 10.035, 1.422], [11.528, 14.566, 8.322], [3.015, 0.674, 3.15], [7.554, 11.628, 8.879], [9.359, 11.878, 12.806], [11.006, 3.314, 9.329], [6.403, 8.291, 6.99], [10.889, 8.466, 12.6], [11.232, 3.2, 2.107], [6.64, 9.731, 14.466], [8.111, 1.722, 2.909], [10.691, 2.432, 5.698], [13.579, 1.176, 11.262], [0.29, 13.201, 1.675], [10.972, 3.741, 13.021]], "Te": [[8.773, 6.161, 14.867], [2.732, 5.304, 13.602], [3.482, 5.468, 7.74], [0.339, 9.605, 2.756], [7.68, 2.557, 14.507], [14.911, 8.538, 13.197], [2.073, 1.229, 7.185], [3.466, 8.513, 1.468], [1.107, 13.258, 4.913], [6.292, 6.052, 13.634], [9.025, 6.571, 4.003], [7.214, 11.012, 4.746], [4.056, 11.869, 2.76], [3.581, 9.176, 12.715], [12.847, 0.547, 14.494], [0.474, 7.423, 5.299], [0.407, 13.681, 8.85], [3.0, 9.468, 6.102], [4.554, 14.932, 8.193], [14.248, 2.479, 7.266], [10.83, 11.726, 6.452], [3.85, 0.013, 10.854], [12.951, 8.758, 8.237], [13.116, 10.691, 4.054], [14.262, 4.953, 10.909], [12.787, 11.089, 0.048], [7.391, 13.516, 1.184], [11.327, 14.184, 3.398], [9.197, 9.781, 9.422], [6.984, 7.596, 11.441], [9.842, 0.091, 11.899], [11.705, 5.691, 5.646], [0.999, 13.019, 12.755], [14.284, 11.999, 6.482], [4.405, 3.361, 5.529], [7.367, 5.429, 9.783], [1.492, 2.823, 9.408], [2.51, 10.632, 14.876], [6.61, 7.7, 3.067], [5.233, 3.705, 1.453], [11.951, 7.198, 1.34], [3.274, 4.655, 3.2], [14.58, 4.984, 3.932], [3.259, 6.605, 10.425], [7.789, 1.119, 8.266], [3.835, 11.92, 7.28], [0.949, 9.966, 9.595], [1.943, 1.442, 14.532], [1.736, 6.389, 0.947], [7.501, 1.428, 11.979], [3.915, 2.756, 10.953], [9.974, 9.146, 5.164], [6.942, 4.482, 5.664], [5.07, 14.311, 14.786], [3.357, 10.895, 10.607], [14.864, 6.738, 7.957], [9.898, 5.981, 7.843]]}}, "structure_relaxed_by_dft": {"cubic_cell_side_angstrom": 15.03, "positions_angstrom": {"Ge": [[5.941, 6.011, 7.626], [4.072, 1.376, 1.103], [12.511, 1.233, 2.08], [2.015, 11.063, 4.236], [8.65, 8.258, 7.363], [13.06, 4.905, 1.828], [9.601, 0.689, 4.553], [5.113, 12.581, 5.071], [1.031, 0.532, 1.803], [13.644, 0.65, 8.968], [8.342, 12.22, 6.631], [11.413, 2.133, 11.302], [9.205, 0.613, 0.901], [13.015, 5.022, 13.173], [1.166, 6.495, 11.947], [14.736, 12.035, 10.813], [7.973, 14.617, 6.129], [14.116, 13.449, 14.6], [11.509, 10.835, 12.854], [10.362, 1.513, 7.903], [12.726, 7.407, 13.783], [8.339, 11.32, 14.866], [8.011, 8.368, 0.95], [12.517, 8.335, 5.627]], "Se": [[12.353, 11.912, 10.871], [14.587, 1.835, 3.133], [5.855, 14.877, 5.002], [14.378, 4.214, 14.986], [9.672, 10.117, 1.4], [11.664, 14.569, 8.276], [2.981, 0.719, 3.151], [7.423, 11.59, 8.784], [9.351, 11.909, 12.775], [11.219, 3.292, 9.222], [6.292, 8.264, 6.953], [10.876, 8.535, 12.745], [11.265, 3.303, 2.168], [6.677, 9.687, 14.442], [8.269, 1.744, 2.912], [10.723, 2.429, 5.743], [13.599, 1.153, 11.33], [0.108, 13.342, 1.718], [11.0, 3.784, 12.988]], "Te": [[8.884, 6.161, 14.855], [2.801, 5.403, 13.686], [3.427, 5.286, 7.811], [0.25, 9.712, 2.779], [7.774, 2.411, 14.519], [14.944, 8.559, 13.09], [1.973, 1.281, 7.182], [3.505, 8.66, 1.464], [1.007, 13.379, 4.936], [6.37, 6.073, 13.717], [9.183, 6.578, 3.923], [7.098, 11.01, 4.701], [3.965, 11.982, 2.786], [3.492, 9.297, 12.852], [12.851, 0.701, 14.542], [0.327, 7.445, 5.228], [0.465, 13.775, 8.909], [2.9, 9.6, 6.149], [4.682, 14.977, 8.054], [14.376, 2.544, 7.331], [10.849, 11.705, 6.501], [4.095, 14.696, 10.765], [12.902, 8.874, 8.192], [13.099, 10.717, 4.193], [14.427, 4.817, 11.02], [12.745, 11.278, 0.043], [7.33, 13.44, 1.192], [11.437, 14.253, 3.418], [9.105, 9.804, 9.426], [7.029, 7.653, 11.518], [10.029, 0.026, 11.856], [11.67, 5.754, 5.647], [0.976, 13.196, 12.787], [14.346, 12.196, 6.719], [4.435, 3.333, 5.515], [7.366, 5.494, 9.822], [1.685, 2.647, 9.644], [2.378, 10.74, 14.972], [6.652, 7.577, 2.964], [5.325, 3.671, 1.435], [12.053, 7.269, 1.322], [3.464, 4.697, 3.226], [14.777, 4.972, 3.887], [3.33, 6.572, 10.439], [7.859, 0.963, 8.331], [3.779, 12.129, 7.315], [1.034, 10.077, 9.65], [1.938, 1.454, 14.578], [1.768, 6.551, 0.94], [7.486, 0.89, 12.227], [4.089, 2.434, 11.065], [9.856, 9.115, 5.133], [6.971, 4.36, 5.894], [5.035, 14.331, 14.837], [3.502, 10.849, 10.577], [14.756, 6.81, 7.921], [9.82, 5.976, 7.869]]}}, "run_times": ["melt and quench on a learned NEP in LAMMPS, and an anneal on PET-MAD-S 1.6, 6 runs (100 atoms): 920 to 1,927 s each on 4 vCPUs (AMD EPYC).", "r²SCAN+rVV10 relaxation in VASP, 6 runs (100 atoms): 928 to 2,955 s each on 16 vCPUs (AMD EPYC).", "r²SCAN response to a field in VASP, 2 runs (100 atoms): 3,159 to 3,818 s each on 16 vCPUs (AMD EPYC).", "r²SCAN+rVV10 force constants in VASP, 2 runs (100 atoms): 818 to 835 s each on 16 vCPUs (AMD EPYC).", "r²SCAN+rVV10 elastic constants in VASP, 6 runs (100 atoms): 864 to 2,041 s each on 16 vCPUs (AMD EPYC, Intel Xeon).", "HSE06 levels in VASP, 4 runs (100 atoms): 166 to 296 s each on 16 vCPUs (AMD EPYC, Intel Xeon).", "r²SCAN optical spectrum in VASP, 4 runs (100 atoms): 679 to 925 s each on 16 vCPUs (AMD EPYC).", "r²SCAN response to a field in VASP, with no result, 2 runs: 98 to 11,288 s each on 16 vCPUs (AMD EPYC, Intel Xeon)."]}